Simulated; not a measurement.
{"formula": "RbBSe3", "space_group": "P2_1/c", "property": "point defect", "of": {"defect": "Br on Se's site", "site": ["Se", "4e", 0.0353, 0.6921, 0.8633]}, "method": {"name": "HSE06 supercell at one k-point, with the atoms held where r²SCAN+rVV10 left them after a search in PBEsol, and corrected for its size", "program": "VASP 6.6.1, with our DFT code for the band gap and the permittivities, and pydefect 0.10.1 for the correction", "known_error": "Twenty donors' levels were 0.13 eV from measured ones on average, but the eight deeper than 0.1 eV were 0.3 off and the worst 1.2; it binds localised holes less deeply than our study in r²SCAN, by up to 2 eV in the widest gaps."}, "notes": ["Charges from +1 to −1 were calculated, in a supercell of 60 atoms whose images lie 10.6 Å apart. There, at one mean-value k-point, away from Γ, VASP relaxed 13 defect structures with PBEsol, and then, with r²SCAN+rVV10, the best at each charge that the defect held. A relaxation stops, often at its first step in the second functional, once it is predicted to gain under 4 meV more in the first or 8 meV in the second, and that gain is counted. One that runs out of steps may have up to 50 meV left. The size correction (after Kumagai and Oba) uses a static permittivity of 6.1 to 9.7 by axis. Of three sites it is on the one that is lowest at a charge of +1, by 0.22 and 0.34 eV in PBEsol. Its other charges were started only there, and on another site its levels may differ.", "Only the nearest neighbours are listed, so longer bonds may be left out.", "The remaining notes are on the crystal's structure and ground state.", "The gap in r²SCAN+rVV10 is typically 20 to 30% too narrow, by our tests."], "caution": "Some of these results are doubtful; see the notes after them.", "structure": {"cell": {"a": 7.211, "b": 12.312, "c": 6.169, "beta": 105.11}, "sites": [["Rb", "4e", 0.2437, 0.0764, 0.2948], ["B", "4e", 0.1982, 0.7294, 0.1789], ["Se", "4e", 0.0353, 0.6921, 0.8633], ["Se", "4e", 0.2969, 0.5872, 0.3384], ["Se", "4e", 0.4427, 0.6805, 0.6767]], "relaxed_in": "r²SCAN+rVV10", "starting_structure": "a measured one from the Crystallography Open Database"}, "values": {"host_band_gap_eV": 2.5, "stable_charges": [1, -1], "further_charges_may_be_stable": true, "transition_levels": [{"charges": "+1/-1", "above_valence_band_eV": 1.21, "below_conduction_band_eV": 1.29}]}, "ground_state": {"method": "r²SCAN+rVV10", "program": "our DFT code", "energy_above_hull_meV_per_atom": 0, "magnetic_order": "none"}, "notes_on_the_results": {"notes": ["VASP then ran HSE06 on four of the defect's structures and on the perfect cell, with the atoms held. Those are the states that were stable in r²SCAN or might become so, and the hybrid hasn't tested any other charge. The valence-band top is the perfect cell's highest level, moved by r²SCAN's step from its k-point to the true top, and the gap of 2.5 eV is HSE06's by our DFT code.", "As the Fermi level rises through the gap, the defect's charge goes from +1 to −1. (+1/−1) lies 1.21 eV above the valence-band top and 1.29 eV below the conduction-band bottom. It takes more than one electron at once, but there the charge 0 lies 0.02 eV higher, so near that a negative U isn't shown.", "Counting from the valence-band top, the study from r²SCAN+rVV10's energies, in the same gap, has (+1/0) unsettled at 0.79 eV; (0/−1) at 1.36 eV. That study's energy at a charge of 0 isn't plain r²SCAN's, whose self-interaction tends to spread a carrier. The trapped hole's energy is taken from its orbital, as calculated in the same structure without that carrier.", "At a charge of +1, it has 1 B at 2.06 Å, where Se had 2 B at 2.05 to 2.07 Å (of which 1 B is now 3.13 Å away), and lies 0.4 Å off the site. At a charge of −1, it has 1 B at 2.10 Å, where Se had 2 B at 2.05 to 2.07 Å (of which 1 B is now 3.39 Å away), and lies 0.5 Å off the site, and one Se atom has moved 1.0 Å off its site.", "With self-interaction taken out, the study in r²SCAN traps a hole 1.36 eV from the valence-band top, at a charge of 0. Methods can differ by half an eV or more on such a carrier, even on one structure.", "HSE06 often makes so wide a gap too narrow, by a few tenths of an eV or, in the widest, by over 2 eV, so levels may lie further from one edge or both than is given, and one just inside the true gap may be missed."]}, "run_times": {"this_property": ["Our DFT code, r²SCAN single point (20 atoms, 18 k-points): 28 s on 4 vCPUs (AMD EPYC).", "Our DFT code, r²SCAN single point (20 atoms, 90 k-points): 13 s on 16 vCPUs (AMD EPYC).", "Our DFT code, r²SCAN single point with band energies, 3 runs (20 atoms, 18 k-points): from 12 s (bands at 24 k-points) to 17 s (bands at 60 k-points) on 16 vCPUs (AMD EPYC), summing to 42 s.", "Our DFT code, r²SCAN single point with band energies (20 atoms, 18 k-points, bands at 12 k-points): 42 s on 4 vCPUs (AMD EPYC).", "Our DFT code, HSE06 single point with band energies (20 atoms, 18 k-points, bands at 4 k-points): 1.8 min on 32 vCPUs (AMD EPYC).", "Our DFT code, r²SCAN single point with band energies (20 atoms, 40 k-points, bands at 4 k-points): 18 s on 4 vCPUs (AMD EPYC).", "Our DFT code, r²SCAN DFPT Γ-point phonons, permittivity and Born charges with their ground state (20 atoms, 40 k-points, further k-points of its own for the field's response): 3.2 min on 16 vCPUs (Intel Xeon).", "pydefect, finite-size charge corrections, 31 runs: 2 to 4 s each on 4 vCPUs (AMD EPYC), summing to 82 s.", "Its runs, timed or not, include those on the perfect crystal, and the semilocal search for the defect's structures."]}}